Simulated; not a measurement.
{"property": "capture of carriers at a defect's level", "host": "α-Al₂O₃", "formula": "Al2O3", "space_group": "R-3c", "defect": "Mg on a site of Al next to Y on a site of Al", "symbol": "Mg_Al–Y_Al", "level": "(0/-1)", "series": ["Capture at the levels of Mg_Al–Y_Al in α-Al₂O₃", "Capture at the (0/-1) level of Mg_Al in α-Al₂O₃, alone and with a neighbouring defect", "Capture at the (0/-1) level of Y_Al in α-Al₂O₃, alone and with a neighbouring defect"], "method": "Every value is calculated by DFT, and not measured, in our plane-wave PAW DFT code. Each is under its method's name: the screened hybrid HSE06; DD-r²SCAN, which is r²SCAN with a share of 1/ε∞ = 0.322 of unscreened exact exchange; the middle-range hybrid HISS; or plain r²SCAN, whose gap is too narrow. The cell has 190 sites, on r²SCAN's lattice, with one mean-value k-point and smooth cutoffs centred on 510 eV (HSE06 and HISS) and 540 eV (DD-r²SCAN and r²SCAN). Each charge's start came from a search of many sites, shapes and spins in r²SCAN and HSE06, on an earlier build. HSE06 relaxed those starts. To find two states that a downhill path joins, one charge's structure is then given the other charge and relaxed. Each method relaxed both states at those spins, and followed each along the line through the minima, with closed shells kept unpolarised. Lower electronic states were searched for at both minima's structures, and not at the other points. The points take a looser SCF tolerance than the default, which moved a test's energy by under 0.2 meV. Where the carrier leaves its orbital on the defect, the difference of the two curves is extended as a straight line. Levels have Kumagai and Oba's correction (Phys. Rev. B 89, 195205), and count from that method's own band edges. The ions beyond the cell are added, as a second vibration that a point charge displaces, to the relaxation energies, Huang–Rhys factors, light, barriers and cross-sections. Cross-sections follow Alkauskas, Yan and Van de Walle (Phys. Rev. B 90, 075202), on each method's anharmonic curves. All take HSE06's electron–phonon coupling with the bands within 26 meV of the edge, uncorrected for the cell's charge, and a point charge's Sommerfeld factor at HSE06's harmonic mean mass. That analysis is by our own code. There is no spin–orbit coupling, dispersion term, vibrational entropy or narrowing of the gap by vibrations.", "lab_check": {"result": "This kind missed most of the marks that were set before it was compared with measurements. Only its levels passed. The figures are HSE06's, mostly for Si, Ge and GaN, and no gate oxide or silicon nitride was checked.", "levels": "Passed in HSE06 and DD-r²SCAN, and missed in the other two. 55 of 57 were found, and missed by 0.13 eV on average (10% of the gap), and by up to 0.67. DD-r²SCAN's missed by 0.13, HISS's by 0.18 and r²SCAN's by 0.28. Differences within a host missed by 0.14 eV, which is 90% of their mean size, though those over 0.2 eV had the right sign in 93% of pairs. The only three in oxides (Ga₂O₃ and ZnO) were all about 0.4 eV too shallow (34 to 71% of their depth). HSE06's gaps of GaN and AlN are 8% too narrow, and the other hybrids' 5 to 16% too wide. Oxides' gaps may be further off.", "relaxation_energies": "Missed. 20 were too large by 0.17 eV on average (53% of the measured mean), as an offset and not a factor, and the other hybrids' were larger still. In GaN about 0.07 eV of that comes from how the measured ones are defined. Changes within a host were good to 28%, and those over 0.1 eV had the right sign in 96% of pairs. Ten phonon energies were 37% too low, largely as they leave out the ions beyond the cell.", "light": "Missed. All 16 energies were too low, by 0.45 eV on average (17%; DD-r²SCAN's missed by 12% and HISS's by 11%) and by up to 1.3 in ZnO, though changes over 0.2 eV within a host all had the right sign. Ten widths in GaN were within 11% on average, but their order was unreliable.", "cross_sections": "Missed badly. 30 of 44 got a value. The 16 that release under three times their relaxation energy were off by a median factor of 10, and by up to 10⁵. The other 14 were off by a median factor of about 6,000, and by up to 10¹⁰ or more, nearly all too low, as were all 7 at attractive centres.", "barriers": "Missed. The cross-sections' own had a value for only 11, which missed by 0.02 eV on average, or as much as their size. Of the 16 classical barriers on the curves, 8 were under 0.1 eV, and the rest were 0.12 to 2.3 eV. So a high barrier or a small cross-section here doesn't show that the real capture is slow."}, "known_error": "A random sample, of 69 levels of 25 defects, was repeated in HSE06 in a cell about twice as large, at one k-point. In gaps over 2 eV the levels moved by 0.3% of the gap on average, the relaxation energies by 1.5% of their mean and the barriers by 5% of theirs. In narrower gaps those were 1.3%, 7% and 27%, the last mostly in a few cases. Cross-sections typically moved under twofold, but at worst by over 10⁵ (in Ge). By the later, fuller set of those repeats, about one in nine distances between the minima, and one in seven Huang–Rhys factors, moved by 10% or more. Searching 26 crossings in all coordinates changed their barriers by about 20% of their mean, and lowered 5 by over 0.1 eV. In a small cell, VASP's HSE06 repeated 172 sums of the two relaxation energies to 0.3% of their mean in the wider gaps, and to 0.5% in the narrower. In one more it ended in another electronic state, and was 55% higher. A barrier that rests on an extended curve is rough. Searching 61 defects again, with three times the random moves, found a lower state at 7 of their 183 stable charges (4%).", "definitions": "Q is the mass-weighted distance along the straight line from the higher charge's minimum (x = 0) to the lower's (x = 1). A charge's relaxation energy is its energy at the other's structure above its own minimum. Its phonon energy is from the cell's curvature along Q about that minimum, and its Huang–Rhys factor counts the phonons in its relaxation. A barrier on the curves is the least classical energy at which the two states meet, with the carrier at its band's edge. Tunnelling or a crossing off the line can make a real activation energy far lower, and a repulsive centre's field adds to it. Marcus's is (released − λ)²/4λ, for the mean relaxation energy λ, where the two are within twofold. A capture is inverted if it releases more than the final charge's relaxation energy. Light's energies are vertical ones, between the level and that band's edge. They're given where they lie in the gap and both charges keep the carrier on the defect, and don't show that it glows. A width is at half height, for a Gaussian. It takes one vibration along the line for all those in the cell, and so is narrower than they would give wherever soft and stiff ones both take part. A cross-section is for direct capture by many phonons alone, into one final structure, and is the coefficient over √(3kT/m), with the density-of-states mass. It leaves out capture through excited or hydrogen-like states, other vibrations, Auger capture and light, so a real one can be far larger. The carrier is taken to be in its band, though many oxides trap holes by themselves. A host's atom between the sites, with an empty site beside it, has sometimes just swung aside by about 1 Å, with its bonds whole. A small v is a vacancy.", "notes_with_values_in_HSE06_unless_they_name_another_method": ["Some of these results are doubtful; see the notes after them."], "band_gap_eV": {"HSE06": 8.11, "DD-r²SCAN": 10.15, "HISS": 9.45, "r²SCAN": 7.15}, "level_above_valence_band_eV": {"HSE06": 1.11, "DD-r²SCAN": 2.09, "HISS": 1.55, "r²SCAN": 0.53}, "distance_between_the_minima_u½Å": {"HSE06": 1.77, "DD-r²SCAN": 1.91, "HISS": 1.92, "r²SCAN": 1.42}, "longest_move_of_an_atom_Å": {"HSE06": 0.17, "DD-r²SCAN": 0.16, "HISS": 0.17, "r²SCAN": 0.13}, "part_of_each_relaxation_energy_from_ions_beyond_the_cell_eV": 0.39, "states": [{"charge": 0, "net_spin_μB": 1, "structure_in_HSE06": "One Mg lies on a 6-fold site of Al, with 6 O at 1.90 to 2.30 Å. One Y lies 0.36 Å from a 6-fold site of Al, with 8 O at 2.07 to 3.05 Å. Those two atoms are 3.34 Å apart.", "relaxation_is_a_rough_one_from_an_extended_curve_in": "HSE06 and r²SCAN", "relaxation_energy_eV": {"HSE06": 1.17, "DD-r²SCAN": 1.48, "HISS": 1.44, "r²SCAN": 0.82}, "phonon_energy_meV": {"HSE06": 48, "DD-r²SCAN": 52, "HISS": 52, "r²SCAN": 41}, "Huang_Rhys_factor": {"HSE06": 20.0, "DD-r²SCAN": 24.0, "HISS": 24.0, "r²SCAN": 14.0}}, {"charge": -1, "net_spin_μB": 0, "structure_in_HSE06": "One Mg lies on a 6-fold site of Al, with 6 O at 1.93 to 2.14 Å. One Y lies 0.32 Å from a 6-fold site of Al, with 6 O at 2.03 to 2.30 Å. Those two atoms are 3.37 Å apart.", "relaxation_energy_eV": {"HSE06": 1.56, "DD-r²SCAN": 1.75, "HISS": 1.75, "r²SCAN": 1.16}, "phonon_energy_meV": {"HSE06": 57, "DD-r²SCAN": 58, "HISS": 58, "r²SCAN": 58}, "Huang_Rhys_factor": {"HSE06": 24.0, "DD-r²SCAN": 27.0, "HISS": 27.0, "r²SCAN": 17.0}}], "electron_capture": {"reaction": "Mg_Al–Y_Al(0) + e⁻ → Mg_Al–Y_Al(-1)", "centre": "neutral", "energy_released_eV": {"HSE06": 7.0, "DD-r²SCAN": 8.06, "HISS": 7.9, "r²SCAN": 6.62}, "barrier_on_the_curves_eV": {"HSE06": "over 2.5", "DD-r²SCAN": "over 2.5", "HISS": "over 2.5", "r²SCAN": "over 2.5"}, "Marcus's_barrier_eV": {"HSE06": "over 2.5", "DD-r²SCAN": "over 2.5", "HISS": "over 2.5", "r²SCAN": "over 2.5"}, "emitted_light_eV": {"HSE06": 5.44, "DD-r²SCAN": 6.31, "HISS": 6.15, "r²SCAN": 5.45}, "its_width_at_0_K_eV": {"HSE06": 0.8, "DD-r²SCAN": 0.81, "HISS": 0.81, "r²SCAN": 0.74}, "absorbed_light_that_frees_the_carrier_eV": {"DD-r²SCAN": 9.53, "HISS": 9.34}, "doubts_on_the_cross_section": "In HSE06 the capture releases over three times its relaxation energy, where one vibration gives far too little, and other routes usually take over.", "direct_multiphonon_cross_section_at_300_K_cm²": {"HSE06": "under 1e-24", "DD-r²SCAN": "under 1e-24", "HISS": "under 1e-24", "r²SCAN": "under 1e-24"}, "in_HSE06": {"coupling_eV_per_u½Å": 0.013, "coupling_taken_at": "Mg_Al–Y_Al(0)", "Sommerfeld_factor_at_300_K": 1.0}}, "hole_capture": {"reaction": "Mg_Al–Y_Al(-1) + h⁺ → Mg_Al–Y_Al(0)", "centre": "attractive", "energy_released_eV": {"HSE06": 1.11, "DD-r²SCAN": 2.09, "HISS": 1.55, "r²SCAN": 0.53}, "barrier_rests_on_an_extended_curve_in": "HSE06, DD-r²SCAN, HISS and r²SCAN", "barrier_on_the_curves_eV": {"HSE06": 0.0, "HISS": 0.0, "r²SCAN": 0.03}, "Marcus's_barrier_eV": {"HSE06": 0.01, "DD-r²SCAN": 0.04, "HISS": 0.0, "r²SCAN": 0.05}, "emitted_light_eV": {"DD-r²SCAN": 0.62, "HISS": 0.1}, "absorbed_light_that_frees_the_carrier_eV": {"HSE06": 2.68, "DD-r²SCAN": 3.84, "HISS": 3.3, "r²SCAN": 1.7}, "doubts_on_the_cross_section": "The coupling along the line is very weak, as it is where symmetry forbids it, so other vibrations, or a band just past the edge, may carry the capture. An attractive centre often captures much faster through its hydrogen-like states.", "direct_multiphonon_cross_section_at_300_K_cm²": {"HSE06": 1.3e-16, "DD-r²SCAN": 2.3e-17, "HISS": 1.5e-16, "r²SCAN": 4.5e-17}, "its_range_among_the_hybrids_in_decades": 0.8, "in_HSE06": {"coupling_eV_per_u½Å": 0.001, "coupling_taken_at": "Mg_Al–Y_Al(0)", "Sommerfeld_factor_at_300_K": 15.0, "coefficient_at_300_K_cm³_per_s": 1e-09, "cross_section_cm²": {"150 K": 2.7e-16, "450 K": 7.8e-17}, "its_activation_energy_near_300_K_eV": -0.03}}, "agreement_between_methods": {"the_level_lies": {"in the gap's lower half": "HSE06, DD-r²SCAN, HISS and r²SCAN"}, "the_lower_barrier_on_the_curves_is": {"the hole's": "HSE06, DD-r²SCAN, HISS and r²SCAN"}, "the_electron's_capture_is": {"inverted": "HSE06, DD-r²SCAN, HISS and r²SCAN"}, "the_hole's_capture_is": {"not inverted": "HSE06 and r²SCAN", "inverted": "DD-r²SCAN and HISS"}, "range_of_λ_among_the_hybrids_as_percent_of_its_mean": 16}, "atoms_in_HSE06": {"orbital_that_takes_the_carrier": "By Löwdin's projections at x = 0.5 and one k-point, which can make like atoms differ, it has 48% on O10 (mostly p), 26% on O4 (mostly p) and 6% on O14 (mostly p), and 3% on the half of the atoms that is furthest from the defect.", "bonds_and_near_distances_that_change_most_Å_from_0_to_-1": ["O4–O10 2.22 → 2.41", "O10–Mg1 2.301 → 2.136", "Al1–O10 1.956 → 1.799", "O12–Y1 2.995 → 3.085", "O15–Al2 1.884 → 1.974", "O4–Y1 2.108 → 2.033", "O13–Y1 3.249 → 3.174"], "columns": "atom | place at x = 0, in Å from the defect's middle | move to x = 1, in Å | moments at x = 0 and 1, in μB | Bader charges likewise", "nearest_atoms": ["Mg1 | 1.17 -0.64 1.00 | 0.00 -0.07 -0.11 | 0.01 0.00 | 1.74 1.74", "Y1 | -1.17 0.64 -1.00 | -0.04 0.06 -0.03 | 0.02 0.00 | 2.21 2.20", "O1 | 2.93 -0.80 1.69 | -0.01 0.00 0.00 | 0.00 0.00 | -1.72 -1.72", "O2 | 0.33 0.97 1.63 | 0.02 -0.03 0.00 | 0.00 0.00 | -1.72 -1.72", "O3 | 0.16 -2.15 1.74 | -0.01 0.00 -0.01 | 0.00 0.00 | -1.72 -1.72", "O4 | -0.04 -1.07 -0.52 | -0.15 0.08 -0.03 | 0.27 0.00 | -1.43 -1.63", "O5 | -0.37 2.47 -0.47 | 0.02 0.02 0.00 | 0.00 0.00 | -1.65 -1.66", "O6 | -3.17 0.61 -0.48 | -0.03 -0.01 0.01 | 0.00 0.00 | -1.65 -1.66", "O7 | 1.86 0.64 -0.57 | 0.01 0.02 0.00 | 0.00 0.00 | -1.71 -1.72", "O8 | 0.29 0.66 -2.75 | 0.00 0.00 0.00 | 0.00 0.00 | -1.67 -1.67", "O9 | -2.02 -0.59 -2.73 | -0.02 0.01 -0.02 | 0.00 0.00 | -1.67 -1.68", "O10 | 1.96 -2.02 -0.66 | 0.05 0.02 0.07 | 0.56 0.00 | -1.22 -1.72", "O11 | -1.95 2.03 -2.71 | 0.00 0.03 -0.03 | 0.01 0.00 | -1.67 -1.68", "Al1 | 3.59 -2.03 0.41 | -0.05 -0.01 -0.07 | 0.01 0.00 | 2.59 2.59", "O12 | -1.93 -0.72 1.55 | -0.03 -0.01 0.04 | 0.01 0.00 | -1.72 -1.72", "O13 | -2.69 3.47 -0.51 | 0.00 -0.01 -0.01 | 0.00 0.00 | -1.72 -1.72", "Al2 | 1.10 -3.49 -1.41 | 0.06 0.07 0.06 | 0.01 0.00 | 2.59 2.59", "O14 | 2.60 -3.42 -2.69 | 0.01 -0.02 -0.02 | 0.04 0.00 | -1.69 -1.73", "O15 | 0.39 -4.69 -2.68 | 0.02 0.01 0.01 | 0.00 0.00 | -1.73 -1.73"]}, "curves_in_HSE06": {"columns": "x | Q in u½Å | the cell's energy in eV above its own minimum, of Mg_Al–Y_Al(0) | of Mg_Al–Y_Al(-1). Brackets mark a point that the curve leaves out, as one charge's electrons are changing their state there or before it, and a dash one that wasn't obtained.", "points": ["-1.67 | -2.96 | 2.604 | 7.837", "-1.23 | -2.19 | 1.403 | 5.557", "-0.81 | -1.44 | 0.606 | 3.724", "-0.41 | -0.72 | 0.149 | 2.274", "0.00 | 0.00 | 0.000 | 1.170", "0.25 | 0.44 | 0.054 | 0.666", "0.50 | 0.89 | 0.207 | 0.300", "0.75 | 1.33 | 0.440 | 0.076", "1.00 | 1.77 | (0.704) | 0.000", "1.34 | 2.38 | (0.995) | 0.146", "1.69 | 2.99 | – | 0.609", "2.03 | 3.60 | – | 1.411", "2.39 | 4.23 | – | 2.615"]}, "host_crystal": {"primitive_cell_Å": ["-4.7596 0.0000 0.0000", "2.3798 -4.1219 0.0000", "-2.3798 1.3740 4.3321"], "supercell_matrix": [[-2, -3, -1], [0, 2, -1], [3, 0, -1]], "nearest_image_Å": 12.7, "means_over_directions_in_r²SCAN": {"optical_permittivity": 3.1, "static_permittivity": 10.1, "mean_longitudinal_optical_phonon_meV": 108}, "masses_of_one_band_and_valley_in_HSE06": {"electron": {"density_of_states": 0.38, "harmonic_mean": 0.38}, "hole": {"density_of_states": 2.1, "harmonic_mean": 0.9}}}, "notes_on_the_results": {"notes_with_values_in_HSE06_unless_they_name_another_method": ["This Mg_Al–Y_Al(-1) lies 0.02 eV above the lowest that was found at that charge. The level between the two charges' lowest states is at 1.09 eV from the valence band's edge."]}, "run_times": ["HSE06 relaxation and search for lower electronic states in our DFT code, 3 runs (190 atoms): 21 to 27 s each on one H100.", "HSE06 in our DFT code: both charges' relaxations, the points of both curves, and the searches for lower electronic states (190 atoms): 168 s on one H100.", "HSE06 relaxation of the perfect supercell, and band edges in the primitive cell, in our DFT code (190 atoms): 22 s on one H200.", "HSE06 electron–phonon couplings with the band edges in our DFT code (190 atoms): 104 s on one H100.", "DD-r²SCAN in our DFT code: both charges' relaxations, the points of both curves, and the searches for lower electronic states (190 atoms): 209 s on one H100.", "DD-r²SCAN relaxation of the perfect supercell, and band edges in the primitive cell, in our DFT code (190 atoms): 14 s on one H200.", "HISS in our DFT code: both charges' relaxations, the points of both curves, and the searches for lower electronic states (190 atoms): 250 s on one H100.", "HISS relaxation of the perfect supercell, and band edges in the primitive cell, in our DFT code (190 atoms): 28 s on one H200.", "r²SCAN in our DFT code: both charges' relaxations, the points of both curves, and the searches for lower electronic states (190 atoms): 1,154 s on 32 vCPUs (Intel Xeon Platinum 8259CL).", "r²SCAN relaxation of the perfect supercell, and band edges in the primitive cell, in our DFT code (190 atoms): 12 s on 32 vCPUs (AMD EPYC)."]}